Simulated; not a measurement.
{"what": "Modifying a surface, as before an etch: OH replaced by Cl, on Ge(100)-(2×1), with one OH and one H on each dimer, and every OH on the same side of the row", "coverage": "4 exchanges in the cell, which is 3.1 per nm², or 1/2 for each (1×1) cell of the unreconstructed face", "series": "The coverage changes, through 1, 2, 3 and 4 in the cell.", "method": "Plane-wave PAW DFT in our DFT code, with a smooth cutoff centred on 570 eV, a Γ-centred 3×3 mesh, a dipole correction, and Gaussian smearing of 0.02 eV, extrapolated to zero. Slabs and gases were relaxed in r²SCAN+rVV10. RPBE, rev-vdW-DF2 and HSE06 are single points on the r²SCAN+rVV10 structures and lattice, and of those only rev-vdW-DF2 has dispersion. The cell keeps the untreated lattice, so a modified layer can be strained. Energies have no zero-point, thermal or spin–orbit terms, and none is a barrier. Each slab's energy had a search for lower electronic states, spin-polarised ones included (a lighter one in HSE06). Each gas is the lowest of a few shapes, in each functional's own lowest spin, which needn't be the measured ground state.", "starting_surface": "Ge₅₆H₂₄O₄, over 128.0 Å². The slab was cut from the bulk crystal, with 7 atomic layers and an H-capped back. The lowest 2 layers and their H are held. The best arrangements from annealing with the learned potential PET-MAD-S were at most 0.01 eV lower in DFT.", "search": "Basin hopping with short anneals, on the learned potentials PET-MAD-XS and PET-MAD-S (1.6), which have no spin, tried 8,212 structures, with the added atoms on the surface, in its bonds and beneath it. The lowest structures on like materials, from other starting surfaces and with other added elements were also tried here, first on a learned potential. The surface's own atoms could move, but none was added or lost beyond the exchange, which fixes only the net composition. A structure didn't count if a molecule had come off (but for a hydride that hydrogen bonds hold), if two like added atoms had bonded, if one lay among the held atoms, or if it stood over 6 Å above the starting top. Nor did one in which another OH had come apart, though that can be downhill by itself. DFT calculated 12 of them and relaxed 5, with PET-MAD-S choosing the optimiser's steps. The lowest in this cell needn't be the real surface's form, nor one that it can reach.", "known_errors": "This kind's check against measurements passed for structures, and missed for energies and levels. In r²SCAN+rVV10, 25 bond lengths of adatoms on metals, Si and Ge were off by a mean 1.3% (0.03 Å), and the commonest site was right in all 30 layers, though for I on Ni(100) the lowest structure was a rebuilt one, and not the measured overlayer. It overbound H, O, Cl and I on metals by a mean 12% of the bond to the free atom (0.41 eV in 14 cases, against a mark of 8%), and by 28% in the four with a halogen. On those 14, rev-vdW-DF2 erred by 12% and RPBE by 5%. They take the lowest calculated coverage, which can be below the measured one. In r²SCAN+rVV10, eight changes of a work function, ionisation energy or electron affinity were off by a mean 38% (0.51 eV, against a mark of 25%), and 11 of 12 measured signs were right. The largest error was 87% (2.6 eV), for O on diamond, where the search found a rebuilt layer that the real surface needn't have. No binding energy was checked on a semiconductor. Against nine measured enthalpies of reactions among main-group gases, the bare electronic energies were off by a mean 2% (0.16 eV) in r²SCAN+rVV10, 8% in RPBE, 5% in rev-vdW-DF2 and 2% in HSE06. Against four of tungsten's fluorides, which also lack spin–orbit coupling, r²SCAN+rVV10 overbound by a mean 7% (0.9 eV). Removal energies haven't been checked against measurements, and aren't etch rates. They can jump by several eV between coverages, with how well the hole heals. Of about 1,600 whose remaining atoms another calculation also reached, a fifth were over 10% lower with the rest in its lowest known form. RPBE's removal energies can be far below the others'. In one test each on Si, TiN and HfO₂, relaxing the slabs in RPBE at its own volume raised them by 1, 5 and 19% (up to 0.65 eV), which closed under a fifth of that difference. A second search, twice as hard and from another seed, ended over 0.05 eV a cell above or below the first in 3 of 78 plain overlayers, and in 33 of 76 rebuilt layers. Those 33 differed by a median 3% of the mean reaction energy (0.04 eV), and four by over 10%. On the same structures and one k-point, VASP differed from our DFT code by a mean 0.7% in both 173 reaction energies (0.01 eV) and 100 removal energies (0.03 eV).", "lowest_structure_in_r²SCAN+rVV10": "The added atoms lie on the surface, and break none of its back bonds.", "reaction_energies_eV (negative is downhill)": [{"reaction": "OH(surface) + HCl(g) → Cl(surface) + H₂O(g)", "mean_from_the_starting_surface": {"r²SCAN+rVV10": -0.61, "RPBE": -0.57, "rev-vdW-DF2": -0.6, "HSE06": -0.62}, "methods_on_its_sign": "they agree", "mean_from_3_to_4_in_the_cell": {"r²SCAN+rVV10": -0.61, "RPBE": -0.62, "rev-vdW-DF2": -0.62, "HSE06": -0.64}}, {"reaction": "OH(surface) + 1/2 Cl₂(g) → Cl(surface) + 1/2 O₂(g) + 1/2 H₂(g)", "mean_from_the_starting_surface": {"r²SCAN+rVV10": 0.92, "RPBE": 0.88, "rev-vdW-DF2": 0.96, "HSE06": 1.02}, "methods_on_its_sign": "they agree"}], "taking_off_an_atom": {"about": "The energy to take one atom of the surface into the gas, alone or with ligands from within 5 Å. PET-MAD-S ranked up to 12 unlike atoms that have enough within that reach, mostly with only their own and the nearest others, and DFT relaxed what the easiest of those left behind. That had no further search, so each value is an upper bound on its reaction's energy in this cell. A lone atom was taken from a modified site. Bonds and moves are net changes, since a like atom can drop into the hole. Only these products were tried.", "from_this_surface": [{"leaves_as": "GeCl(g)", "its_unpaired_electrons_in_r²SCAN+rVV10": 1, "energy_eV": {"r²SCAN+rVV10": 5.08, "RPBE": 3.67, "rev-vdW-DF2": 4.34, "HSE06": 4.83}, "methods_on_the_sign": "they agree", "bonds_cut": {"Ge–Ge": 3}, "its_ligands": "It had 1 of its 1 ligand already. For this product no atom was tried with its neighbours' ligands, which could cost less.", "atoms_tried": 1, "largest_move_of_the_rest_Å": 1.38}, {"leaves_as": "GeCl₂(g)", "its_unpaired_electrons_in_r²SCAN+rVV10": 0, "energy_eV": {"r²SCAN+rVV10": 4.43, "RPBE": 2.96, "rev-vdW-DF2": 3.62, "HSE06": 4.07}, "methods_on_the_sign": "they agree", "bonds_cut": {"Ge–Ge": 3, "Ge–H": 1, "Ge–Cl": 2}, "net_bonds_gained_by_the_rest": {"Ge–H": 1}, "its_ligands": "It had none of its 2 ligands, and took 2 from other atoms.", "atoms_tried": 1, "largest_move_of_the_rest_Å": 2.03, "doubts": ["Some of these results are doubtful; see the notes after them."], "notes_on_the_results": {"doubts": ["In rev-vdW-DF2 the program warned of: uncompensated moments."]}}], "from_the_starting_surface": [{"leaves_as": "GeH(g)", "its_unpaired_electrons_in_r²SCAN+rVV10": 1, "energy_eV": {"r²SCAN+rVV10": 5.63, "RPBE": 4.4, "rev-vdW-DF2": 4.88, "HSE06": 5.51}, "methods_on_the_sign": "they agree", "bonds_cut": {"Ge–Ge": 3}, "its_ligands": "It had 1 of its 1 ligand already. For this product no atom was tried with its neighbours' ligands, which could cost less.", "atoms_tried": 2, "largest_move_of_the_rest_Å": 1.67}]}, "the_modified_layer": {"about": "All in r²SCAN+rVV10, as means over each group. For the surface's own atoms, two numbers are the values before and after the modification. Bonds are judged by distance. A back bond joins two of the starting surface's atoms, other than H and terminal groups, and counts as broken once it's 25% longer or another atom has gone into it. ICOHP (more negative for a stronger covalent bond, and not a bond energy) and the bond order ICOBI come from our DFT code's own, still provisional projection, and compare only between bonds of the same elements. Bader's charges are left out where their basins are in doubt. Löwdin's depend on the projection, and show only trends.", "added_atoms": [{"atoms": "4 Cl, bonded to 1 Ge", "height_over_those_Å": 2.03, "Bader_charge_e": -0.55, "Löwdin_charge_e": -0.24, "Cl–Ge": {"length_Å": 2.177, "ICOHP_eV": -6.21, "ICOBI": 0.87}}], "lowest_and_highest_added_atom_over_the_starting_top_Å": [-0.14, -0.14], "mean_distance_to_the_nearest_like_added_atom_Å": {"Cl": 5.62}, "the_surface's_atoms": [{"atoms": "4 Ge, bonded to 1 Cl of the added atoms", "rise_Å": -0.05, "Bader_charge_e": [0.48, 0.48], "change_of_Löwdin_charge_e": 0.03, "back_bonds_an_atom": {"before": 3.0, "kept": 3.0}, "kept_back_bonds": {"to": "Ge", "length_Å": [2.468, 2.468], "ICOHP_eV": [-5.08, -5.04], "ICOBI": [0.865, 0.856]}}], "broken_back_bonds_in_the_cell": 0}, "levels_eV": {"about": "The edges are the highest filled and lowest empty levels on the mesh, from the vacuum over the top face. The whole slab's are often states of its untreated back, so the upper half's take only levels with a third or more of their weight above about the starting slab's middle, and can jump by 1 eV or more as a level crosses that share. They are a thin slab's, which may be surface states, and aren't the bulk's ionisation energy or electron affinity.", "edges": {"r²SCAN+rVV10": {"before": {"whole_slab": [-5.06, -3.68], "upper_half": [-5.06, -3.68]}, "after": {"whole_slab": [-5.94, -4.54], "upper_half": [-5.94, -4.54]}}, "HSE06": {"before": {"whole_slab": [-5.29, -3.54], "upper_half": [-5.29, -3.54]}, "after": {"whole_slab": [-6.16, -4.38], "upper_half": [-6.16, -4.38]}}}, "rise_of_the_vacuum_level_over_the_held_atoms'_potential": {"r²SCAN+rVV10": 0.88, "RPBE": 0.86, "rev-vdW-DF2": 0.84, "HSE06": 0.87}}, "other_structures": {"others_that_r²SCAN+rVV10_relaxed_to_within_0.01_to_0.2_eV_a_cell": 3, "some_with_other_sites_or_bonds (which needn't be the next lowest)": [{"r²SCAN+rVV10_energy_above_this_one_eV_a_cell": 0.69, "added_atoms": "3 Cl bonded to 1 Ge; 1 Cl bonded to 2 Ge. Broken bonds of the surface's own: 1."}]}, "structure": {"about": "Relaxed in r²SCAN+rVV10, in Cartesian Å, and without its 56 deepest atoms.", "cell": [[11.313, 0.0, 0.0], [0.0, 11.313, 0.0], [0.0, 0.0, 31.0]], "added": ["Cl 8.50 2.81 13.24", "Cl 8.47 8.51 13.24", "Cl 2.81 2.85 13.24", "Cl 2.85 8.47 13.24"], "others": ["H 0.16 11.16 12.74", "H 5.81 5.50 12.74", "H 11.16 5.82 12.74", "H 5.50 0.16 12.74", "Ge 0.51 10.80 11.29", "Ge 6.17 5.15 11.29", "Ge 10.80 6.17 11.29", "Ge 5.14 0.52 11.29", "Ge 9.03 7.94 11.21", "Ge 7.94 3.37 11.21", "Ge 3.37 2.29 11.21", "Ge 2.28 9.03 11.21", "Ge 1.47 1.33 10.00", "Ge 7.13 6.98 10.00", "Ge 9.84 4.34 10.00", "Ge 4.18 9.99 10.00", "Ge 9.99 9.84 10.00", "Ge 4.33 4.19 10.00", "Ge 1.32 7.13 10.00", "Ge 6.98 1.47 10.00"]}, "beyond_DFT": {"method": "The RPA is exact exchange and the random-phase approximation's correlation on PBEsol's orbitals, in our DFT code, as single points without spin on the r²SCAN+rVV10 structures, and rSE adds renormalised single excitations. The slabs have one shifted k-point, or 2×2 where that needed a large correction, and 10 Å or more of vacuum, and the response a cutoff of 200 eV, with our DFT code's own corrections for the mesh and that cutoff. A 2×2 mesh moved three such energies by at most 2%, and six with large corrections by 1 to 22% (about 0.02 eV at most). 400 eV moved three on Si(100) by about 1%. These values haven't been checked against measurements.", "k_mesh": "1×1", "reaction": "OH(surface) + HCl(g) → Cl(surface) + H₂O(g)", "mean_from_the_starting_surface_eV": {"RPA": -0.6, "RPA+rSE": -0.51}}, "run_times": ["r²SCAN+rVV10 relaxation of the starting surface in our DFT code, with other functionals' single points (84 atoms): 791 s on 16 vCPUs (AMD EPYC).", "r²SCAN+rVV10 relaxations of a gas in our DFT code, with other functionals' single points, 8 runs (2 to 3 atoms): 29 to 800 s each on 8 vCPUs (AMD EPYC).", "r²SCAN+rVV10 relaxations with the treatment undone, in our DFT code (84 atoms): 1,196 s on 16 vCPUs (AMD EPYC 9755).", "r²SCAN+rVV10 relaxations of the surfaces that products leave behind, in our DFT code, with other functionals' single points, 2 runs (77 to 82 atoms): 9,849 to 12,132 s each on 16 vCPUs (Intel Xeon).", "HSE06 single points in our DFT code, from r²SCAN+rVV10's states, 2 runs (80 to 84 atoms): 111 to 132 s each on one H100.", "basin hopping on the learned potentials PET-MAD-XS and PET-MAD-S (1.6), 2 runs (80 atoms): 723 to 784 s each on 16 vCPUs (AMD EPYC).", "r²SCAN+rVV10 relaxations of a coverage's candidates in our DFT code, with other functionals' single points (80 atoms): 2,299 s on 16 vCPUs (AMD EPYC).", "relaxations with a learned potential, and not DFT, 2 runs (80 atoms): 1 s each on one shared H100.", "the RPA on PBEsol's orbitals, in our DFT code, 4 runs (2 to 84 atoms): 12 to 54 s each on one H100."]}